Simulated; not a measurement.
{"subject": "A step of wet etching: the Si–Si bond of SiH(OSiH₃)(SiH₃)–SiH₃, attacked in water by H₂O₂ with F⁻, as an oxidant, with 3 further water molecules", "context": "The cluster is a free molecule that stands for one site of silicon's native oxide, with no lattice to hold it. The etchant is met in buffered HF with H₂O₂. Clusters and etchants are crossed systematically, so this needn't be a workable etch, and one step's rate isn't a film's etch rate.", "cluster_smiles": "[SiH3]O[SiH:1]([SiH3])[SiH3:2]", "etchant_smiles": "[OH:3][OH:4].[F-]", "numbered_atoms": "1 is the centre, 2 leaves it, and 3 or an atom like it attacks, and parts from 4. Protons on N, O, S and halogens are free to move, so the names are of the starting forms.", "total_charge": -1, "method": {"search": "A learned potential (OrbMol-v2), with a correction for the solvent that we fitted to DFT, searched at random for the complexes, intermediates and saddles, with protons passing directly or by way of the other molecules. It kept only paths on which the named etchant breaks the named bond, though a water may bind the centre too, and which leave the cluster's other bonds whole. So an attack by another of the molecules, on another bond or on a capping group may be faster. Most of that search ran on a quicker network that we taught to copy the potential, which then refined the lowest. All structures are closed shells, so no path by way of radicals, or of the solid's own electrons and holes, was searched.", "structures_and_vibrations": "B3LYP-D4 in PySCF, in a C-PCM continuum of water with SMD's radii (but at least 2 Å for metals), then converged the lowest candidates, followed each saddle downhill to both its ends by relaxations in short steps, and gave the vibrations, by differences of its forces. Its basis is def2-SVP on H to F, and def2-TZVP on heavier atoms without the main groups' f functions, with diffuse functions on N, chalcogens and halogens. Every structure, vibration and energy here is from DFT or beyond. ", "energies": "Final energies are single points by PySCF, in the def2-TZVPD basis with density fitting, in SMD's continuum of water at 25 °C, with SMD18's radii for Br and I and at least 2 Å for each metal. Elements past Kr have def2's scalar-relativistic core potentials, and there is no other relativity, no spin–orbit coupling and no counterpoise correction. The second continuum is C-PCM, with 1.2 times the van der Waals radii (1.32 Å for H, and at least 2.4 Å for metals) and no surface tensions. The values in a vacuum are on the same structures. There most ions with two or more negative charges don't bind their last electrons, which only the basis holds in. CCSD(T) is a composite estimate of its basis limit in a vacuum, with ωB97M-V's solvation energy added: Hartree–Fock in quadruple zeta, MP2's correlation extrapolated from triple and quadruple zeta (both by PySCF), and Psi4's DLPNO-CCSD(T) less its local MP2 in triple zeta, with its normal cut-offs, but for a tight one on pairs and looser ones on triples. The bases are jun-cc-pV(n+d)Z for H, B to F and Al to Cl, cc-pwCVnZ for the d block, and aug-cc-pwCVnZ less its highest diffuse shell for the heavier p block, with core potentials from Cu on. The d block's outer cores and the heavier p block's d shells are correlated, and other cores are frozen. On 14 small reactions of ours, the local approximation was 0.014 eV (0.6% of their mean size) from canonical CCSD(T) on average, and at most 0.04 eV (3%), and bound every complex a little too weakly.", "charges_and_bond_orders": "Charges, Wiberg's bond orders (both in intrinsic atomic orbitals) and frontier levels are ωB97M-V's in SMD. Atoms are numbered by their lines in that point's own structure, and angles are in degrees.", "free_energies": "A free energy adds to each method's energy the zero-point and thermal terms of a rigid rotor and harmonic oscillator, with Grimme's free-rotor entropy for soft modes, at 1 mol/L. Each state is the lowest arrangement that was found for it, with no symmetry number or entropy of conformers, so values are for one bond. Changes of conformer and of hydrogen bonds, the moves of protons away from an intermediate's centre or within the reactants' and products' complexes, and a metal's uptake of water are all taken to be fast.", "barriers_and_rates": "The barrier is the largest rise in free energy along the path, from the separate reactants, their complex, or any intermediate that is reached before that rise's top. B3LYP-D4, with estimated thermal terms, judges which minima off the path are so reached. But where such a minimum seemed deep enough to raise the barrier, and its way in lay within about 30 kJ/mol of that top, ωB97M-V at 25 °C settles it for all methods. Every method's barrier is along the path that is lowest by ωB97M-V, which needn't be its own lowest. Rates are Eyring's, with no tunnelling or recrossing. The continuum is that of pure water at 25 °C at every temperature, which is a rough stand-in for a hot or concentrated bath, and its own entropy is counted in the energy. Bringing molecules together costs a gas's entropy here, so a barrier from the separate reactants probably grows too fast with temperature, by roughly 15 kJ/mol in 100 K, and these rates give no reliable activation energy."}, "known_errors": "These calculations missed their check against measurements, in every method. On 31 measured rates of molecules in water, ωB97M-V's barriers are 13 kJ/mol (17%) off on average, which is over a hundredfold in rate. It orders 49 of 53 clearly different pairs of molecules' rates rightly, but its differences are about as far off as the measured ones are large. Against 19 etch rates of Si, Ge and their compounds, each taken as one site's barrier, it's 27 kJ/mol (30%) off, and orders only 16 of 21 clear pairs rightly, so it doesn't predict selectivities. Its 22 activation energies are 30 kJ/mol (51%) too low on average. No molecule tested an oxidation, fluoride's attack on Si, or any bond of Si or Ge but Si–O, and nothing tested HfO₂, ZrO₂, a low-k film or any III–V compound but AlN. For Si–Si and Si–H bonds, ωB97M-V's barriers are 4 kJ/mol (5%) off on average against five etch rates of silicon, in baths with no oxidant. In our oxidations by peroxides, ωB97M-V is on average 14 kJ/mol (about 12% of the barrier) above CCSD(T) at 100 highest saddles whose O–O is over 1.7 Å, by up to 49, but on average level with it at 292 shorter ones. So a barrier with a long O–O is probably too high, and its choice between two mechanisms with unlike O–O lengths is unreliable. The products' complex is the lowest oxidised form that was found, which may lie further steps beyond the last saddle. In our own tests, three new searches in place of the one, with an earlier and less thorough way of following them up, moved 102 barriers by 4 kJ/mol (6%) on average, 13 of them by over 10, and by at most 26. Converging and vibrating the structures again in a triple-zeta basis on every atom moved 21 smaller cases' barriers by 1.2 kJ/mol (1.4%) on average, and by at most 4. The forces leave out the grid's response. Adding it, on a finer grid, moved 34 structures' free energies by 0.3 kJ/mol on average (0.4% of a typical barrier), and by at most 3.", "separate_reactants": {"about": "The zero of every level is the cluster alone at 1 mol/L, and the etchant together with its waters at 1 mol/L, each in the continuum. That leaves out the coming together of F⁻ and H₂O₂ from a dilute bath, whose free energy is −6 kJ/mol by ωB97M-V at 1 mol/L, from three waters round each. The etchant's waters are arranged as in a further search, for forms with fewer hydrogen bonds, whose softer vibrations lower the free energy. ", "cluster": {"centre": "Si3", "centre's_charge": 0.69, "centre's_neighbours": [{"atoms": "Si3–Si5", "group": "SiH₃, which leaves", "length_ang": 2.353, "bond_order": 0.96, "charge": 0.36}, {"atoms": "Si3–O2", "group": "O(Si)", "length_ang": 1.66, "bond_order": 0.72, "charge": -1.01, "hydrogen_bonds_accepted": 0, "angle_from_the_leaving_atom": 110}, {"atoms": "Si3–Si4", "group": "SiH₃", "length_ang": 2.354, "bond_order": 0.96, "charge": 0.35, "angle_from_the_leaving_atom": 111}, {"atoms": "Si3–H9", "group": "H", "length_ang": 1.487, "bond_order": 0.92, "charge": -0.14, "angle_from_the_leaving_atom": 110}], "highest_filled_eV": -9.36, "lowest_empty_eV": 0.817}, "etchant_with_its_waters": {"molecules": "H₂O₂ + F⁻ + 3 H₂O", "highest_filled_eV": -10.671, "imaginary_modes_counted_as_real_per_cm": ["10i"]}}, "mechanism": "oxidation in several steps", "lowest_path_found": [{"point": "the reactants' complex", "molecules": "Si₄H₁₀O + H₂O₂ + F⁻ + 3 H₂O", "free_energy_at_25_C_kJ_per_mol": {"ωB97M-V": 36.0, "PBE0-D3(BJ)": 42.9, "r²SCAN-D4": 32.6, "LC-ωPBE-D3(BJ)": 45.2, "ωB97M-V in C-PCM": 37.5}, "energy_without_thermal_terms_by_ωB97M-V_kJ_per_mol": -52.5, "centre": "Si3", "centre's_charge": 0.7, "centre's_neighbours": [{"atoms": "Si3–Si5", "group": "SiH₃, which leaves", "length_ang": 2.349, "bond_order": 0.96, "charge": 0.36}, {"atoms": "Si3–O2", "group": "O(Si)", "length_ang": 1.663, "bond_order": 0.72, "charge": -1.0, "hydrogen_bonds_accepted": 0, "angle_from_the_leaving_atom": 112}, {"atoms": "Si3–Si4", "group": "SiH₃", "length_ang": 2.35, "bond_order": 0.96, "charge": 0.36, "angle_from_the_leaving_atom": 113}, {"atoms": "Si3–H15", "group": "H", "length_ang": 1.495, "bond_order": 0.9, "charge": -0.17, "angle_from_the_leaving_atom": 108}]}, {"point": "saddle 1", "what": "Between the two ends of its descents, Si3–O6 forms and H22 moves from O6 to F8.", "unstable_mode_per_cm": "85i", "that_mode_mostly_changes": ["O6–H22", "Si3–O6", "F8–H22"], "free_energy_at_25_C_kJ_per_mol": {"ωB97M-V": 57.7, "PBE0-D3(BJ)": 61.8, "r²SCAN-D4": 51.4, "LC-ωPBE-D3(BJ)": 67.0, "ωB97M-V in C-PCM": 49.6}, "energy_without_thermal_terms_by_ωB97M-V_kJ_per_mol": -14.7, "centre": "Si3", "centre's_charge": 0.68, "centre's_neighbours": [{"atoms": "Si3–Si5", "group": "SiH₃, which leaves", "length_ang": 2.353, "bond_order": 0.94, "charge": 0.34}, {"atoms": "Si3–O2", "group": "O(Si)", "length_ang": 1.755, "bond_order": 0.55, "charge": -1.04, "hydrogen_bonds_accepted": 0, "angle_from_the_leaving_atom": 93}, {"atoms": "Si3–Si4", "group": "SiH₃", "length_ang": 2.346, "bond_order": 0.96, "charge": 0.36, "angle_from_the_leaving_atom": 120}, {"atoms": "Si3–O6", "group": "O(O)", "length_ang": 2.121, "bond_order": 0.28, "charge": -0.45, "hydrogen_bonds_accepted": 2, "angle_from_the_leaving_atom": 85}, {"atoms": "Si3–H15", "group": "H", "length_ang": 1.488, "bond_order": 0.9, "charge": -0.17, "angle_from_the_leaving_atom": 119}], "other_changing_bonds": [{"atoms": "O6–H22", "length_ang": 1.269, "bond_order": 0.37}, {"atoms": "F8–H22", "length_ang": 1.094, "bond_order": 0.46}], "other_imaginary_modes_counted_as_real_per_cm": ["15i"]}, {"point": "intermediate 1", "what": "an adduct", "molecules": "Si₄H₁₁O₃⁻ + HF + 3 H₂O", "free_energy_at_25_C_kJ_per_mol": {"ωB97M-V": 57.4, "PBE0-D3(BJ)": 61.7, "r²SCAN-D4": 51.5, "LC-ωPBE-D3(BJ)": 67.6, "ωB97M-V in C-PCM": 49.4}, "energy_without_thermal_terms_by_ωB97M-V_kJ_per_mol": -16.3, "centre": "Si3", "centre's_charge": 0.69, "centre's_neighbours": [{"atoms": "Si3–Si5", "group": "SiH₃, which leaves", "length_ang": 2.356, "bond_order": 0.94, "charge": 0.33}, {"atoms": "Si3–O2", "group": "O(Si)", "length_ang": 1.771, "bond_order": 0.53, "charge": -1.05, "hydrogen_bonds_accepted": 0, "angle_from_the_leaving_atom": 92}, {"atoms": "Si3–Si4", "group": "SiH₃", "length_ang": 2.347, "bond_order": 0.96, "charge": 0.36, "angle_from_the_leaving_atom": 120}, {"atoms": "Si3–O6", "group": "O(O)", "length_ang": 2.041, "bond_order": 0.32, "charge": -0.46, "hydrogen_bonds_accepted": 2, "angle_from_the_leaving_atom": 86}, {"atoms": "Si3–H15", "group": "H", "length_ang": 1.49, "bond_order": 0.9, "charge": -0.17, "angle_from_the_leaving_atom": 120}]}, {"point": "saddle 2", "what": "Between the two ends of its descents, Si5–O6 forms, Si3–Si5 breaks, O6–O7 breaks and H23 moves from F8 to O7.", "unstable_mode_per_cm": "361i", "that_mode_mostly_changes": ["O6–O7", "Si5–O6", "O7–H23"], "free_energy_at_25_C_kJ_per_mol": {"ωB97M-V": 93.7, "PBE0-D3(BJ)": 85.2, "r²SCAN-D4": 56.4, "LC-ωPBE-D3(BJ)": 119.8, "ωB97M-V in C-PCM": 82.7}, "energy_without_thermal_terms_by_ωB97M-V_kJ_per_mol": 20.4, "centre": "Si3", "centre's_charge": 0.91, "centre's_neighbours": [{"atoms": "Si3–Si5", "group": "SiH₃, which leaves", "length_ang": 2.428, "bond_order": 0.77, "charge": 0.32}, {"atoms": "Si3–O2", "group": "O(Si)", "length_ang": 1.715, "bond_order": 0.59, "charge": -1.01, "hydrogen_bonds_accepted": 1, "angle_from_the_leaving_atom": 129}, {"atoms": "Si3–Si4", "group": "SiH₃", "length_ang": 2.433, "bond_order": 0.8, "charge": 0.21, "angle_from_the_leaving_atom": 90}, {"atoms": "Si3–O6", "group": "O(O)", "length_ang": 1.774, "bond_order": 0.53, "charge": -0.58, "hydrogen_bonds_accepted": 0, "angle_from_the_leaving_atom": 73}, {"atoms": "Si3–H15", "group": "H", "length_ang": 1.495, "bond_order": 0.87, "charge": -0.2, "angle_from_the_leaving_atom": 119}], "other_changing_bonds": [{"atoms": "Si5–O6", "length_ang": 2.542, "bond_order": 0.14}, {"atoms": "O6–O7", "length_ang": 1.58, "bond_order": 0.84}, {"atoms": "O7–H23", "length_ang": 1.319, "bond_order": 0.32}, {"atoms": "F8–H23", "length_ang": 1.061, "bond_order": 0.5}]}, {"point": "the products' complex", "molecules": "Si₄H₁₀O₂F⁻ + 4 H₂O", "free_energy_at_25_C_kJ_per_mol": {"ωB97M-V": -499.2, "PBE0-D3(BJ)": -463.7, "r²SCAN-D4": -485.5, "LC-ωPBE-D3(BJ)": -477.8, "ωB97M-V in C-PCM": -505.1}, "energy_without_thermal_terms_by_ωB97M-V_kJ_per_mol": -591.8, "centre": "Si3", "centre's_charge": 1.22, "centre's_neighbours": [{"atoms": "Si3–Si5", "group": "SiH₃(O), which leaves", "length_ang": 3.097, "bond_order": 0, "charge": 1.0}, {"atoms": "Si3–O2", "group": "O(Si)", "length_ang": 1.697, "bond_order": 0.65, "charge": -0.99, "hydrogen_bonds_accepted": 1}, {"atoms": "Si3–Si4", "group": "SiH₃", "length_ang": 2.352, "bond_order": 0.91, "charge": 0.3}, {"atoms": "Si3–O6", "group": "O(Si)", "length_ang": 1.774, "bond_order": 0.54, "charge": -1.02, "hydrogen_bonds_accepted": 1}, {"atoms": "Si3–F8", "group": "F", "length_ang": 1.856, "bond_order": 0.37, "charge": -0.64, "hydrogen_bonds_accepted": 1}, {"atoms": "Si3–H15", "group": "H", "length_ang": 1.478, "bond_order": 0.86, "charge": -0.2}]}], "barrier": {"at_25_C_kJ_per_mol": {"ωB97M-V": 93.7, "PBE0-D3(BJ)": 85.2, "r²SCAN-D4": 56.4, "LC-ωPBE-D3(BJ)": 119.8, "ωB97M-V in C-PCM": 82.7}, "range_over_the_methods_kJ_per_mol": 63.4, "that_range_as_percent_of_ωB97M-V's_barrier": 68, "by_ωB97M-V_it_runs": "from the separate reactants to saddle 2", "its_parts_by_ωB97M-V_kJ_per_mol": {"energy_in_a_vacuum": -54.6, "the_continuum": 75.0, "zero_point_energy": 4.2, "thermal_enthalpy": -6.9, "minus_T_times_entropy": 76.1}, "the_same_rise_by_the_structures'_B3LYP-D4_kJ_per_mol": 92.2}, "rates": [{"celsius": 25, "barrier_by_ωB97M-V_kJ_per_mol": 93.7, "log10_of_the_rate_per_second_with_1_mol_per_L_of_etchant_with_its_parts_together": {"ωB97M-V": -3.6, "PBE0-D3(BJ)": -2.1, "r²SCAN-D4": 2.9, "LC-ωPBE-D3(BJ)": -8.2, "ωB97M-V in C-PCM": -1.7}}, {"celsius": 80, "barrier_by_ωB97M-V_kJ_per_mol": 106.9, "log10_of_the_rate_per_second_with_1_mol_per_L_of_etchant_with_its_parts_together": {"ωB97M-V": -2.9, "PBE0-D3(BJ)": -1.7, "r²SCAN-D4": 2.6, "LC-ωPBE-D3(BJ)": -6.8, "ωB97M-V in C-PCM": -1.3}}], "net_reaction": {"about": "That bond's reaction with the neutral reagent, between separate molecules in the continuum with no explicit water, each at 1 mol/L but for water, which is pure. The path's own products may differ from these, as by taking up water. Against eight measured equilibria, ωB97M-V's net reactions are 28 kJ/mol (109%) too favourable for the four in which HF replaces a borate's OH, and 6 (47%) off on average for the rest.", "smiles": "OO + [SiH3]O[SiH]([SiH3])[SiH3] >> O + [SiH3]O[SiH]([SiH3])O[SiH3]", "free_energy_at_25_C_kJ_per_mol": {"ωB97M-V": -528.1, "PBE0-D3(BJ)": -501.1, "r²SCAN-D4": -515.2, "LC-ωPBE-D3(BJ)": -516.8, "CCSD(T)": -537.2, "ωB97M-V in C-PCM": -530.3}, "energy_without_thermal_terms_by_ωB97M-V_kJ_per_mol": -543.8}, "other_saddles_or_held_points": {"about": "These are the structures' own B3LYP-D4 energies, with no thermal terms, above the reactants' complex. None is on the paths above.", "list": [{"between": ["the reactants' complex", "an intermediate with the bond whole"], "is_a_saddle": true, "energy_kJ_per_mol": 51.3, "changing_bonds_ang": ["Si–O 2.41", "O–H 1.38", "F–H 1.10", "O–H 1.25", "O–H 1.08"]}, {"between": ["the reactants' complex", "a side reaction's product"], "is_a_saddle": true, "energy_kJ_per_mol": 74.2, "changing_bonds_ang": ["Si–O 3.00", "Si–Si 2.46", "Si–O 2.51", "O–O 1.68", "O–H 1.42", "F–H 1.02"]}, {"between": ["the products' complex", "an intermediate with the bond whole"], "is_a_saddle": true, "energy_kJ_per_mol": 76.0, "changing_bonds_ang": ["Si–Si 2.45", "Si–O 2.41", "O–O 1.63"]}, {"between": ["the reactants' complex", "the products' complex"], "is_a_saddle": true, "energy_kJ_per_mol": 76.6, "changing_bonds_ang": ["Si–Si 2.48", "Si–O 2.58", "O–O 1.66", "O–H 1.42", "F–H 1.02"]}]}, "starts_in_the_search": 8382, "series": ["SiH–SiH₃, with SiH₃ or OSiH₃ on the centre, in which what changes is the number of OSiH₃ groups on the centre", "SiH(OSiH₃)(SiH₃)–SiH₃ with each etchant"], "structures_ang": {"the separate cluster": ["Si -1.988 0.115 1.607", "O -0.361 0.259 1.408", "Si 0.910 0.146 0.347", "Si 0.977 -1.999 -0.621", "Si 0.717 1.803 -1.314", "H -2.421 -1.257 1.243", "H -2.692 1.095 0.742", "H -2.300 0.384 3.029", "H 2.152 0.371 1.133", "H 2.162 -2.101 -1.514", "H 1.068 -3.056 0.421", "H -0.248 -2.240 -1.430", "H 0.690 3.165 -0.717", "H -0.537 1.604 -2.089", "H 1.871 1.711 -2.247"], "the reactants' complex": ["Si -0.937 -2.527 0.848", "O 0.696 -2.525 1.030", "Si 2.051 -1.577 0.854", "Si 1.974 0.308 2.255", "Si 2.457 -1.046 -1.398", "O -3.214 2.352 -0.836", "O -2.186 2.532 -1.834", "F 0.058 0.112 -0.059", "O -1.795 1.395 1.229", "O 0.534 2.655 -0.810", "O -1.334 0.047 -2.249", "H -1.595 -1.506 1.696", "H -1.343 -2.364 -0.566", "H -1.393 -3.866 1.305", "H 3.154 -2.467 1.330", "H 0.660 0.399 2.944", "H 2.219 1.571 1.513", "H 3.017 0.226 3.321", "H 2.602 0.415 -1.620", "H 3.722 -1.680 -1.875", "H 1.365 -1.563 -2.264", "H -2.703 2.025 -0.039", "H -1.948 1.590 -2.083", "H -1.079 0.857 0.787", "H -2.303 0.755 1.748", "H -0.372 2.830 -1.130", "H 0.481 1.715 -0.518", "H -0.791 -0.010 -1.412", "H -1.997 -0.655 -2.168"], "saddle 1": ["Si -4.159 -0.727 0.700", "O -2.875 0.260 0.506", "Si -1.156 0.028 0.232", "Si -0.995 1.650 -1.456", "Si -0.582 0.590 2.444", "O 0.924 -0.283 -0.037", "O 1.136 -0.690 -1.412", "F 1.790 -2.044 1.280", "O 3.331 0.793 -2.016", "O 2.602 1.858 0.411", "O 1.520 -3.479 -1.099", "H -3.998 -1.608 1.890", "H -4.355 -1.605 -0.487", "H -5.380 0.097 0.886", "H -1.219 -1.404 -0.167", "H 0.367 2.198 -1.690", "H -1.875 2.804 -1.109", "H -1.497 1.123 -2.758", "H -1.304 -0.308 3.391", "H 0.862 0.547 2.799", "H -1.063 1.974 2.718", "H 1.392 -1.227 0.671", "H 1.938 -0.162 -1.680", "H 3.163 1.415 -2.740", "H 3.247 1.329 -1.191", "H 1.967 1.103 0.347", "H 3.179 1.638 1.158", "H 1.367 -2.573 -1.439", "H 1.673 -3.296 -0.152"], "intermediate 1": ["Si -4.121 -0.705 0.683", "O -2.835 0.277 0.495", "Si -1.107 0.017 0.207", "Si -1.005 1.662 -1.464", "Si -0.578 0.584 2.432", "O 0.896 -0.298 -0.034", "O 1.133 -0.724 -1.401", "F 1.825 -2.025 1.336", "O 3.302 0.793 -2.011", "O 2.548 1.864 0.405", "O 1.565 -3.486 -1.109", "H -3.944 -1.633 1.836", "H -4.358 -1.539 -0.528", "H -5.333 0.119 0.928", "H -1.229 -1.411 -0.197", "H 0.355 2.151 -1.817", "H -1.794 2.853 -1.031", "H -1.644 1.184 -2.725", "H -1.326 -0.306 3.367", "H 0.855 0.537 2.831", "H -1.058 1.972 2.692", "H 1.420 -1.267 0.739", "H 1.925 -0.180 -1.670", "H 3.120 1.407 -2.740", "H 3.208 1.333 -1.191", "H 1.926 1.098 0.344", "H 3.122 1.661 1.159", "H 1.405 -2.556 -1.382", "H 1.730 -3.381 -0.155"], "saddle 2": ["Si -1.654 2.484 -0.147", "O -0.343 1.544 0.165", "Si 1.043 1.007 -0.691", "Si 2.379 2.751 0.353", "Si 2.689 -0.655 -0.041", "O 0.346 -0.590 -1.025", "O -1.154 -0.648 -1.519", "F -1.171 -2.790 -2.552", "O -1.439 -3.950 -0.050", "O -2.280 -1.418 0.760", "O -0.593 -0.015 2.474", "H -1.505 3.804 0.516", "H -2.868 1.820 0.388", "H -1.805 2.698 -1.608", "H 1.060 1.551 -2.084", "H 1.702 4.090 0.335", "H 3.712 2.977 -0.292", "H 2.689 2.502 1.798", "H 4.037 -0.009 -0.088", "H 2.844 -1.972 -0.723", "H 2.435 -0.948 1.403", "H -0.436 0.601 1.724", "H -1.163 -1.819 -2.126", "H -1.690 -1.049 1.457", "H -2.118 -4.642 -0.047", "H -1.617 -0.840 -0.645", "H -2.006 -2.355 0.634", "H -1.356 -3.680 -0.990", "H 0.263 -0.447 2.621"], "the products' complex": ["Si -2.226 -0.905 -1.312", "O -0.775 -0.249 -0.872", "Si 0.497 -0.856 0.072", "Si 1.599 -2.760 -0.760", "Si 1.904 0.889 -2.066", "O 1.631 0.366 -0.535", "O 1.782 2.252 1.477", "F -0.718 -2.047 0.814", "O -1.945 -0.491 2.686", "O -0.883 2.121 2.363", "O -1.407 2.494 -0.361", "H -3.209 -0.885 -0.202", "H -2.748 -0.056 -2.411", "H -2.070 -2.291 -1.813", "H 0.695 -0.376 1.455", "H 2.841 -2.472 -1.533", "H 0.707 -3.555 -1.653", "H 1.992 -3.667 0.357", "H 1.013 2.021 -2.428", "H 3.311 1.355 -2.169", "H 1.690 -0.204 -3.051", "H 1.791 1.574 0.759", "H 2.460 1.960 2.104", "H -2.881 -0.436 2.441", "H -1.555 -1.116 2.035", "H 0.079 2.079 2.160", "H -1.178 1.191 2.483", "H -1.304 2.444 0.617", "H -1.092 1.618 -0.655"]}, "run_times": ["search by a learned potential (OrbMol-v2) plus a model of solvation (29 atoms): 934 s on 32 vCPUs (Intel Xeon).", "convergence of saddles, with the descents to their ends, by B3LYP-D4 in C-PCM water, in PySCF, 5 runs (29 atoms): 842 to 1,848 s each on 8 vCPUs (AMD EPYC, Intel Xeon).", "relaxation of the lowest candidates by B3LYP-D4 in C-PCM water, in PySCF, 3 runs (29 atoms): 534 to 613 s each on 8 vCPUs (AMD EPYC).", "vibrations by B3LYP-D4 in C-PCM water, in PySCF, 5 runs (29 atoms): 409 to 1,030 s each on 32 vCPUs (AMD EPYC, Intel Xeon).", "def2-TZVPD single points in PySCF, in four functionals in SMD water, and in ωB97M-V also in C-PCM and a vacuum, 12 runs (3 to 29 atoms): 18 to 1,718 s each on 4 vCPUs (AMD EPYC, Intel Xeon).", "search by a learned potential (OrbMol-v2) plus a model of solvation, 3 runs (14 to 16 atoms): 148 to 355 s each on 16 vCPUs (AMD EPYC).", "relaxation of the lowest candidates by B3LYP-D4 in C-PCM water, in PySCF, 5 runs (3 to 16 atoms): 17 to 212 s each on 4 vCPUs (AMD EPYC).", "vibrations by B3LYP-D4 in C-PCM water, in PySCF, 2 runs (15 to 16 atoms): 169 to 179 s each on 16 vCPUs (AMD EPYC, Intel Xeon).", "vibrations by B3LYP-D4 in C-PCM water, in PySCF, 3 runs (3 to 14 atoms): 7 to 247 s each on 4 vCPUs (AMD EPYC).", "search by a learned potential (OrbMol-v2) plus a model of solvation, 2 runs (3 to 4 atoms): 10 to 60 s each on 4 vCPUs (AMD EPYC)."]}